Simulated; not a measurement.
{"material": "amorphous Ti₆₀Nb₂₆Hf₁₄ oxide", "nominal_atomic_percent": {"Hf": 4.47, "Nb": 8.31, "O": 68.05, "Ti": 19.17}, "how_its_cells_were_made": "The learned potential PET-MAD-S 1.6 cooled 6 melts of about 98 atoms (starting temperature 3200 to 4200 K) at 69 to 93 K/ps, with its pressure corrected to DFT's, to 45% of their starting temperature, and then to 300 K in a few ps. VASP, in r²SCAN+rVV10 without spin, then relaxed each glass's atoms and volume at 0 K. Springs kept the hot anions from pairing. So fast a quench leaves more disorder than a real glass has, and the composition may really crystallise or unmix.", "cell": "Number 4 of 6. One cell's values scatter about the glass's.", "atoms_in_the_cell": {"Hf": 5, "Nb": 8, "O": 68, "Ti": 19}, "structure": {"method": "A learned potential's quench, last relaxed in r²SCAN+rVV10 by our DFT code.", "cubic_cell_side_angstrom": 10.607, "positions_angstrom": {"Hf": [[8.03, 9.89, 7.95], [4.34, 3.71, 3.03], [7.3, 3.61, 0.6], [6.24, 0.64, 5.35], [10.1, 10.09, 0.1]], "Nb": [[7.72, 7.46, 10.33], [0.3, 4.07, 10.24], [1.85, 0.44, 2.84], [3.06, 7.01, 2.75], [6.34, 0.11, 0.23], [2.83, 2.44, 0.41], [9.56, 3.89, 6.7], [8.11, 6.3, 4.95]], "O": [[3.18, 1.91, 2.45], [4.54, 7.88, 6.99], [4.3, 1.2, 6.06], [1.36, 6.64, 3.99], [6.77, 1.82, 10.43], [0.92, 10.44, 8.9], [8.4, 5.86, 9.23], [4.29, 3.39, 0.87], [5.2, 4.9, 4.59], [2.34, 3.76, 9.51], [8.06, 0.37, 6.18], [6.77, 6.38, 6.34], [1.66, 8.63, 5.64], [6.21, 4.26, 9.69], [6.92, 9.26, 9.71], [2.97, 6.05, 8.95], [7.28, 10.38, 3.67], [9.42, 6.09, 6.57], [4.7, 5.96, 2.21], [6.1, 6.89, 9.26], [0.83, 7.74, 8.22], [2.37, 0.45, 0.79], [1.09, 1.63, 4.02], [1.54, 8.94, 2.85], [9.26, 3.92, 0.33], [1.33, 3.37, 1.12], [4.94, 5.31, 7.62], [2.2, 2.75, 7.06], [10.01, 2.12, 7.01], [4.57, 2.83, 8.14], [9.39, 7.55, 4.41], [10.56, 4.58, 8.2], [10.6, 0.46, 1.84], [8.65, 8.02, 8.43], [0.17, 2.26, 9.55], [3.78, 7.31, 4.77], [8.93, 1.86, 4.39], [2.92, 5.27, 6.31], [2.76, 1.35, 9.16], [9.28, 8.26, 0.36], [8.24, 10.51, 1.18], [2.3, 6.72, 1.1], [7.9, 3.84, 7.64], [8.2, 2.35, 2.18], [6.66, 8.02, 1.49], [6.09, 0.24, 7.53], [3.49, 8.36, 9.7], [1.11, 0.6, 6.38], [5.54, 10.56, 1.86], [4.64, 0.12, 9.81], [3.08, 3.22, 4.7], [5.25, 9.55, 4.87], [3.06, 9.9, 7.45], [2.9, 10.57, 4.39], [7.99, 5.35, 3.26], [2.76, 4.97, 3.1], [8.28, 4.28, 5.24], [4.21, 8.5, 2.58], [6.13, 2.38, 4.3], [6.66, 7.38, 3.91], [10.04, 10.11, 4.14], [7.45, 5.82, 0.81], [1.27, 8.92, 0.03], [6.31, 3.98, 2.32], [9.91, 9.62, 6.83], [0.33, 6.05, 10.08], [0.36, 4.19, 5.29], [9.0, 0.26, 9.24]], "Ti": [[5.96, 9.06, 3.01], [1.92, 4.86, 4.82], [8.83, 0.62, 2.79], [2.53, 1.65, 5.42], [1.04, 9.35, 7.28], [4.86, 6.1, 5.81], [6.79, 5.14, 8.32], [4.45, 1.03, 7.97], [3.64, 9.0, 5.72], [1.8, 7.22, 10.02], [7.63, 3.3, 3.72], [3.31, 4.2, 7.96], [1.06, 1.65, 8.11], [0.5, 8.28, 4.2], [9.89, 6.56, 8.28], [2.7, 10.08, 9.84], [6.51, 6.23, 2.35], [4.42, 7.14, 8.64], [9.85, 0.64, 5.55]]}}, "density": {"method": "The volume that VASP's r²SCAN+rVV10 gave after the learned potential's quench.", "known_error": "It was 4% from the measured density (root mean square) in 45 oxide glasses and dense films.", "g_per_cm3": 5.06}, "thermal_conductivity": {"method": "Calculated by the harmonic theory of Allen and Feldman, in r²SCAN+rVV10 without spin, by our plane-wave PAW DFT code. That relaxed the cell's atoms again at its volume, to 0.003 eV/Å, and found its force constants by perturbation theory, at 500 eV and Γ. They were interpolated to 4×4×4 wavevectors, with the long-ranged forces of the Born charges. A mode's diffusivity sums its couplings to the others by the heat flux, and we gave that sum's delta function a Gaussian's standard deviation of 1.2 meV, which is four spacings of the lower half of the modes. The modes have Bose–Einstein statistics, and the structure is frozen at every temperature. Anharmonicity, the long free paths of sound waves, any electrons' heat and a film's interfaces are left out.", "known_error": "It usually reads low, and it failed its check on films. For about 55 bulk oxide glasses at room temperature, it gave a median 0.8 of the measured value, and 0.65 to 1.1 for eight in ten. About a quarter of those were measured as diffusivities, which we multiplied by our own heat capacities. For 19 oxide and nitride films the median was 0.8 too, but that range was 0.5 to 1.6, and it predicted the changes between one laboratory's films no better than assuming none. In–Zn and In–Ga–Zn oxides read 0.45 to 0.75, and no oxide of Hf or Zr could be checked. Other temperatures are nearly unchecked, and the cold values can be much lower still, as Si₃N₄'s was at 100 K.", "at_300_k_w_per_m_k": 1.02, "along_x_y_and_z_at_300_k_w_per_m_k": [1.02, 1.04, 1.02], "by_temperature_w_per_m_k": {"100 K": 0.44, "150 K": 0.659, "200 K": 0.822, "250 K": 0.94, "300 K": 1.02, "400 K": 1.13, "500 K": 1.19, "600 K": 1.23}}, "dielectric_response": {"method": "Perturbation theory in r²SCAN+rVV10 by our DFT code, on a shifted 2×2×2 mesh, with the ions' part from the harmonic modes at Γ. One soft mode can dominate that part in a cell.", "known_error": "These weren't themselves checked against measurements. In 356 oxide cells both constants were a median 2% above those of a method in VASP, whose static constant erred by about 25% against measured oxides. That one was 1.6 to 1.8 times too high for five of nine films with much La or Zr, and only 0.4 to 0.6 of the four highest measured constants, those of Nb₂O₅, SrTa₂O₆, LaLuO₃ and a bismuth borate.", "electronic_dielectric_constant": 5.33, "static_dielectric_constant": 33.2, "mean_born_charges_e": {"Hf": 5.5, "Nb": 6.31, "O": -2.6, "Ti": 5.19}}, "run_times": ["r²SCAN+rVV10 relaxation, perturbation theory with a field and Allen–Feldman sums in our DFT code (100 atoms): 562 s on 16 vCPUs (AMD EPYC)."]}